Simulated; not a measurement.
{"formula": "ZrH2Cl3", "space_group": "P6_3/mmc", "property": "magnetic ground state among collinear orders", "method": {"name": "r²SCAN+rVV10", "program": "dft", "known_error": "On oxides and halides that come out as metals without a U in our tests, it told rightly whether a magnet has a net moment or is an antiferromagnet in 25 of 44, and gave moments to 32 of 38 that have no magnetic order. Its competing phases and elements may have used any of our builds. Put on one zero, their energies agreed within 0.13 meV per atom in nine of ten, but about one magnetic run in fifty ended in another state."}, "notes": ["The moments are spins alone, and a site's is that within a sphere whose radius is about 0.4 of its atom's shortest bond.", "The polarisation is averaged over about 0.1 eV.", "This is the lowest state found from seven collinear starts.", "Without a U, r²SCAN+rVV10 can turn an insulating oxide or halide with moments into a metal.", "r²SCAN+rVV10 can give a metal moments that are too large, or that the real one lacks, and can choose the wrong order."], "caution": "Some of these results are doubtful; see the notes after them.", "structure": {"cell": {"a": 7.159, "c": 6.007}, "sites": [["Zr", "2a", 0, 0, 0], ["H", "4f", "1/3", "2/3", 0.188], ["Cl", "6h", 0.8344, 0.6688, 0.25]], "relaxed_in": "r²SCAN+rVV10", "starting_structure": "a calculated one from the Alexandria database"}, "values": {"magnetic_order": "ferromagnetic", "kind_of_order_is_decided_in_this_method": false, "net_moment_μB_per_formula_unit": 0.12, "magnetisation_T": 0.01, "site_moments_μB": {"Zr": 0.06}, "spin_polarisation_at_fermi_level_percent": 9}, "ground_state": {"method": "r²SCAN+rVV10", "program": "dft", "energy_above_hull_meV_per_atom": 39}, "notes_on_the_results": {"notes": ["Its moments are too faint for the states to be ranked, so the kind of order isn't decided."]}}